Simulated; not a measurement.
{"formula": "YMn4B4", "space_group": "P2/c", "property": "electric field gradients and quadrupole couplings", "method": {"name": "r²SCAN", "program": "dft", "known_error": "In our tests on 74 crystals, none a known magnet or with a U, 83 quadrupole couplings lay typically 10% from the measured ones, but small ones can be far off, and in four salts with nearly degenerate d orbitals Fe's Mössbauer splittings were mostly 1.6 to 3 times too large."}, "notes": ["The gradients are for atoms at rest. Vzz is the tensor's principal value of largest size. A coupling is the size of eQVzz/h, for the isotope's tabulated quadrupole moment Q (Stone, IAEA, INDC(NDS)-0833, 2021). A site's number counts its element's sites in the structure's order.", "The gradients are those of the magnetic state, whose order, uneven filling of the orbitals or slight distortion can give a site a gradient or an asymmetry that the structure's symmetry forbids. Where it makes a site's atoms differ, the largest is given. An NQR line leaves out the hyperfine field of that order, which would split it.", "The remaining notes are on the crystal's structure and ground state.", "r²SCAN can give a metal moments that are too large, or that the real one lacks, and can choose the wrong order."], "caution": "Some of these results are doubtful; see the notes after them.", "structure": {"cell": {"a": 7.087, "b": 3.943, "c": 9.944, "beta": 134.55}, "sites": [["Y", "2e", 0, 0.2189, 0.25], ["Mn", "4g", 0.2513, 0.1333, 0.1211], ["Mn", "4g", 0.4761, 0.3683, 0.862], ["B", "4g", 0.1259, 0.3603, 0.5761], ["B", "4g", 0.4893, 0.1329, 0.0642]], "relaxed_in": "r²SCAN", "starting_structure": "a calculated one from the Alexandria database"}, "values": {"sites": {"Y": {"Vzz_1e21_V_per_m2": 14.9, "asymmetry": 0.33}, "Mn1": {"Vzz_1e21_V_per_m2": 3.44, "asymmetry": 0.6, "isotope": "55Mn", "quadrupole_coupling_size_MHz": 27.5, "highest_NQR_line_MHz": 7.77}, "Mn2": {"Vzz_1e21_V_per_m2": 6.85, "asymmetry": 0.38, "isotope": "55Mn", "quadrupole_coupling_size_MHz": 54.6, "highest_NQR_line_MHz": 15.9}, "B1": {"Vzz_1e21_V_per_m2": 1.46, "asymmetry": 0.11, "Vzz_axis": "at 89° to its shortest bond (to B)", "isotope": "11B", "quadrupole_coupling_size_MHz": 1.44, "highest_NQR_line_MHz": 0.719}, "B2": {"Vzz_1e21_V_per_m2": 1.14, "asymmetry": 0.3, "Vzz_axis": "at 88° to its shortest bond (to B)", "isotope": "11B", "quadrupole_coupling_size_MHz": 1.12, "highest_NQR_line_MHz": 0.566}}}, "ground_state": {"method": "r²SCAN", "program": "dft", "energy_above_hull_meV_per_atom": 78, "magnetic_order": "antiferromagnetic"}, "notes_on_the_results": {"notes": ["By Löwdin's projections, B1's p orbital along the axis of Vzz holds 0.84 electrons, and the two across it 0.98 each on average; B2's p orbital along the axis of Vzz holds 0.87 electrons, and the two across it 0.98 each on average. These counts move charge from anions to cations, so they compare only between sites with like neighbours, and to about 0.03 electron. In our tests an imbalance of under 0.2 electron followed the gradient poorly.", "At Y, Mn1 and Mn2, a coarser mesh of k-points may change the gradient by up to a quarter, or by 0.04 × 10²¹ V/m² where it is small.", "The remaining notes are on the crystal's structure and ground state.", "The crystal's relaxation began in space group P4_2/n with 18 atoms in the primitive cell, and didn't keep that symmetry.", "Learned potentials relaxed some other structures of this formula and put them higher, and DFT didn't calculate them, so one may still be lower.", "Against the structure on which the magnetic orders were first compared, the lowest one's relaxation strains the crystal by up to 1.8% and shifts atoms by up to 0.12 Å."]}, "run_times": {"this_property": ["r²SCAN single point with electric field gradients, 2 runs (18 atoms, spin-polarised): 2.1 min (450 k-points) and 4.3 min (980 k-points) on 16 vCPUs (AMD EPYC).", "r²SCAN single point (18 atoms, 450 k-points, spin-polarised): 2.6 min on 16 vCPUs (AMD EPYC).", "Together these used 2.4 vCPU-hours."]}}